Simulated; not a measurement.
{"formula": "Ca2Rh5InGa2", "space_group": "P4/mbm", "property": "plasma frequency and Fermi velocity", "method": {"name": "r²SCAN", "program": "The DFT code and BoltzTraP2 26.3.1", "known_error": "In our tests on 28 metals, its plasma frequencies missed the measured ones by 13% in the median and were mostly too high, most of all in the magnets Fe and FeSn, at 1.7 and 2.6 times the measured."}, "notes": ["BoltzTraP2 interpolated the bands from 435 irreducible k-points. The sums over the Fermi surface are at 300 K, without spin–orbit coupling. The plasma frequency is Drude's, unscreened. All electrons are taken to have one mean free path λ, which isn't calculated. Correlations that make electrons heavier are left out."], "values": {"plasma_frequency_eV": 3.04, "rms_fermi_velocity_1e5_m_per_s": 4.01, "resistivity_times_mean_free_path_1e-16_ohm_m2": 24.0, "lowest_plasma_frequency_eV": 2.87, "highest_plasma_frequency_eV": 3.36, "resistivity_times_mean_free_path_along_best_axis_1e-16_ohm_m2": 18.3, "resistivity_times_mean_free_path_along_worst_axis_1e-16_ohm_m2": 28.5}, "structure": {"cell": {"a": 10.146, "c": 3.322}, "sites": [["Ca", "4g", 0.1736, 0.6736, 0], ["Rh", "2c", 0, 0.5, 0.5], ["Rh", "8j", 0.0647, 0.2065, 0.5], ["In", "2a", 0, 0, 0], ["Ga", "4g", 0.3734, 0.8734, 0]], "relaxed_in": "r²SCAN", "starting_structure": "a calculated one from the Alexandria database"}, "ground_state": {"method": "r²SCAN", "program": "dft", "energy_above_hull_meV_per_atom": 23, "magnetic_order": "none"}, "notes_on_the_results": {"notes": ["The plasma frequency is 2.87 eV in the ab plane and 3.36 along c, with a root mean square of 3.04. On their own k-mesh, these sums have 0.38 states per eV and atom at the Fermi level.", "The resistivity times λ is 28.5 × 10⁻¹⁶ Ω m² in the ab plane and 18.3 along c, with a harmonic mean of 24.0."]}, "run_times": {"this_property": ["r²SCAN single point with band energies, 7 runs (20 atoms, 126 k-points): from 13 s (bands at 36 k-points) to 60 s (bands at 320 k-points) on 16 vCPUs (AMD EPYC), summing to 4.0 min.", "BoltzTraP2, band interpolation and Boltzmann transport, 4 runs (20 atoms): from 4 s (15 bands, 36 irreducible k-points) to 7 s (16 bands, 435 irreducible k-points) on 4 vCPUs (AMD EPYC), summing to 20 s.", "Together these used 66 vCPU-minutes."]}}